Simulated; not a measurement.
{"formula": "SrCoN3", "space_group": "C2/m", "property": "a calculation that gave no result", "of": {"calculation": "spin-polarised G₀W₀", "settings": {"start": "r²SCAN"}}, "method": {"name": "spin-polarised G₀W₀, for the crystal as relaxed in r²SCAN", "program": "VASP 6.6.1"}, "notes": ["The remaining notes are on the crystal's structure and ground state.", "r²SCAN can choose the wrong magnetic order, or give one to a crystal that really has none."], "caution": "The crystal's structure or ground state is in some doubt; see the notes after the results.", "structure": {"cell": {"a": 11.33, "b": 4.002, "c": 7.525, "beta": 103.29}, "sites": [["Sr", "4i", 0.1776, 0, 0.2886], ["Co", "4i", 0.4613, 0, 0.3533], ["N", "4i", 0.3534, 0, 0.971], ["N", "4i", 0.3786, 0, 0.5331], ["N", "4i", 0.3968, 0, 0.127]], "relaxed_in": "r²SCAN", "starting_structure": "a calculated one from the Alexandria database"}, "ground_state": {"method": "r²SCAN", "program": "our DFT code", "energy_above_hull_meV_per_atom": 0, "magnetic_order": "antiferromagnetic"}, "notes_on_the_results": {"notes": ["In so large a cell the basis's effect is found with parallel spins, and with those r²SCAN+U settled in another state.", "The remaining notes are on the crystal's structure and ground state.", "Without a U, the gap in r²SCAN of a compound with moments on an open d shell can be several times too narrow."]}, "run_times": {"this_calculation": ["VASP, G₀W₀@r²SCAN quasiparticle energies with their ground state, 2 runs (100 eV screening cutoff, spin-polarised): 76 s (10 atoms, 3 k-points, 416 bands) and 8.0 min (20 atoms, 2 k-points, 832 bands) on 16 vCPUs (AMD EPYC).", "VASP, G₀W₀@r²SCAN+U quasiparticle energies with ground states in r²SCAN and r²SCAN+U (10 atoms, 3 k-points, 416 bands, 100 eV screening cutoff, spin-polarised): 2.3 min on 16 vCPUs (AMD EPYC).", "Together these used 3.1 vCPU-hours."]}}